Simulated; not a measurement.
{"formula": "BaCaGe", "space_group": "Pnma", "property": "lattice thermal conductivity", "of": {"temperature_K": 300}, "method": {"name": "the phonons' Boltzmann equation with three-phonon, four-phonon and isotope scattering, and wave-like tunnelling between branches, on forces from r²SCAN", "program": "The DFT code, phono3py 4.13 and FourPhonon 1.3, with our own scripts for the force constants", "known_error": "In our test of r²SCAN near 300 K on 44 crystals that are bonded in three dimensions, it lay typically 13% above single crystals' measured values and 50% above polycrystals', and one in ten was off by a factor of 2."}, "notes": ["The crystal is taken as perfectly ordered, and any mixing of its elements on one kind of site, as in a solid solution, would usually lower the conductivity, and greatly if their masses differ widely.", "The conductivity is a mean over directions, for the perfect lattice as it is at 0 K, whether or not that survives to this temperature.", "The force constants were fitted to the forces in 118 randomly displaced supercells, with Born charges found by perturbation theory with r²SCAN.", "The strongest bonds set the cubic forces' share, which says little of a loosely held atom.", "The carriers' medians are weighted by the heat that each mode carries, and that of the free path needn't be the product of the other two. These medians follow whichever modes still carry the heat, so more scattering can raise them.", "Branches are counted from the lowest at each wavevector.", "The phonons' mesh has 637 wavevectors, and a listed mode's share of the heat is that of all its equivalent wavevectors together. The modes nearest Γ also stand for the longer waves that the mesh misses, so their shares, and those of the lowest frequencies, depend on the mesh.", "Tunnelling between branches is in the conductivity, and is left out of the shares of the heat and of the medians.", "The grains' walls are taken to scatter every phonon. The values by axis within one grain have the bulk crystal's tunnelling.", "Wavevectors q are in the reciprocal axes of the conventional cell."], "caution": "The crystal's structure or ground state is in some doubt; see the notes after the results.", "structure": {"cell": {"a": 8.599, "b": 5.093, "c": 9.133}, "sites": [["Ba", "4c", 0.0276, 0.25, 0.1766], ["Ca", "4c", 0.1417, 0.25, 0.5759], ["Ge", "4c", 0.2825, 0.25, 0.8931]], "relaxed_in": "r²SCAN", "starting_structure": "a calculated one from the Materials Project"}, "values": {"conductivity_W_per_m_K": 1.3, "conductivity_by_axis_W_per_m_K": {"a": 1.2, "b": 1.5, "c": 1.3}, "isotopically_pure_conductivity_W_per_m_K": 1.4, "conductivity_in_100_nm_grains_W_per_m_K": 0.95, "conductivity_by_axis_within_one_100_nm_grain_W_per_m_K": {"a": 0.82, "b": 1.1, "c": 0.96}, "frequency_below_which_heat_is_carried_in_100_nm_grains_cm-1": {"50%": 38, "90%": 104}, "percent_of_heat_by_the_lowest_three_branches_in_100_nm_grains": 64, "lattice_thermal_diffusivity_mm2_per_s": 1.1, "isochoric_heat_capacity_MJ_per_m3_K": 1.21, "heat_carriers": {"median_free_path_nm": 31, "median_speed_km_per_s": 1.9, "median_lifetime_ps": 14, "percent_of_heat_capacity_that_carries_half_the_heat": 0.64}, "frequency_below_which_heat_is_carried_cm-1": {"50%": 28, "90%": 87}, "percent_of_heat_by_frequency_cm-1": {"0 to 20": 26, "20 to 40": 40, "40 to 60": 14, "60 to 80": 9, "80 to 100": 3, "100 to 120": 4, "over 120": 4}, "percent_of_heat_by_branch": {"1": 25, "2": 21, "3": 28, "4": 2, "5": 2, "6": 1, "7 to 36": 20}, "modes_that_carry_the_most_heat": [{"branch": 3, "at": "q = (0, 1/13, 0)", "equivalent_wavevectors": 2, "frequency_cm-1": 19, "speed_km_per_s": 3.7, "lifetime_ps": 64, "percent_of_heat": 3.9}, {"branch": 3, "at": "q = (1/7, 0, 0)", "equivalent_wavevectors": 2, "frequency_cm-1": 20, "speed_km_per_s": 3.6, "lifetime_ps": 52, "percent_of_heat": 3.5}, {"branch": 3, "at": "q = (0, 0, 1/7)", "equivalent_wavevectors": 2, "frequency_cm-1": 17, "speed_km_per_s": 3.2, "lifetime_ps": 61, "percent_of_heat": 3.1}, {"branch": 3, "at": "q = (1/7, 1/13, 0)", "equivalent_wavevectors": 4, "frequency_cm-1": 28, "speed_km_per_s": 3.6, "lifetime_ps": 27, "percent_of_heat": 3.0}, {"branch": 3, "at": "q = (1/7, 0, 1/7)", "equivalent_wavevectors": 4, "frequency_cm-1": 27, "speed_km_per_s": 3.4, "lifetime_ps": 27, "percent_of_heat": 2.7}, {"branch": 3, "at": "q = (1/7, 1/13, 1/7)", "equivalent_wavevectors": 8, "frequency_cm-1": 34, "speed_km_per_s": 3.4, "lifetime_ps": 14, "percent_of_heat": 2.5}, {"branch": 3, "at": "q = (0, 1/13, 1/7)", "equivalent_wavevectors": 4, "frequency_cm-1": 28, "speed_km_per_s": 3.7, "lifetime_ps": 19, "percent_of_heat": 2.2}, {"branch": 1, "at": "q = (1/7, 1/13, 0)", "equivalent_wavevectors": 4, "frequency_cm-1": 17, "speed_km_per_s": 2.1, "lifetime_ps": 53, "percent_of_heat": 2.0}], "heat_capacity_weighted_anharmonic_linewidth_percent_of_frequency": 2.3, "cubic_forces_at_classical_thermal_displacements_percent_of_harmonic": 19, "four_phonon_percent_of_heat_carrying_phonons_scattering": 7, "tunnelling_percent_of_conductivity": 8}, "ground_state": {"method": "r²SCAN", "program": "dft", "energy_above_hull_meV_per_atom": 0, "magnetic_order": "none"}, "notes_on_the_results": {"notes": ["The conductivity would be 8% higher without four-phonon scattering, and unchanged in the relaxation-time approximation.", "Our own correction for the longest sound waves, which phono3py's mesh samples poorly, gives 14% of the conductivity.", "Tunnelling isn't calculated again for the mean values without four-phonon scattering, with one isotope of each element and in grains, but is held at 0.10 W/(m K).", "By the fitted force constants, the lowest optical mode at Γ is 50 cm⁻¹, moving the atoms mostly along c, with 91% of its kinetic energy on Ba; and the lowest mode of the waves that double the cell, at q = (1/2, 0, 0), is 34 cm⁻¹, moving the atoms mostly along c, with 64% of its kinetic energy on Ba, 23% on Ge and 13% on Ca. Under 40 cm⁻¹ the fit can be off by tens of cm⁻¹, and can hide a weak instability.", "A separate calculation of its harmonic spectrum, by frozen waves, found no imaginary mode at its own wavevectors.", "The remaining notes are on the crystal's structure and ground state.", "In r²SCAN, a gap as narrow as this crystal's is often half the real one, or less."]}, "run_times": {"this_property": ["Drawing of randomly displaced supercells: 1 s on 4 vCPUs (AMD EPYC).", "r²SCAN single point, 122 runs: from 20 s (60 atoms, 2×2×2 k-mesh) to 1.9 min (60 atoms, 32 k-points) on 16 vCPUs (AMD EPYC), summing to 88 min.", "r²SCAN DFPT permittivity and Born charges with their ground state (12 atoms, 90 k-points, further k-points of its own for the field's response): 1.7 min on 16 vCPUs (AMD EPYC).", "phono3py and FourPhonon, phonon Boltzmann transport with three-phonon scattering and randomly sampled four-phonon processes, after a fit of force constants to given forces (12 atoms, 637 three-phonon q-points): 4.3 min on 16 vCPUs (AMD EPYC).", "Together these used 25 vCPU-hours."]}}